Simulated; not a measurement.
{"formula": "Mg6NiIn2", "space_group": "P-62m", "property": "relaxed structure and formation energy", "method": {"name": "r²SCAN", "program": "dft", "known_error": "On alloys and other crystals with few anions or none in our tests, it missed measured formation enthalpies by 0.05 eV per atom and volumes by 1.5% on average. Its competing phases and elements may have used any of our builds. Put on one zero, their energies agreed within 0.13 meV per atom in nine of ten, but about one magnetic run in fifty ended in another state."}, "notes": ["A learned potential took the relaxation's first steps, and DFT finished it. No distortion of lower symmetry was looked for, except any that an order of spins or orbitals brings, so the crystal may be unstable against one.", "The hull is built from a list of measured and predicted phases of these elements, in the same method. Most of those were relaxed by a learned potential and then loosely by DFT, which in a few left the potential's cell as it was.", "In our tests the cohesive energies of 22 transition metals missed by 0.4 eV per atom on average, and a compound carries its elements' errors in proportion.", "The states at the Fermi level are averaged over about 0.1 eV.", "A label such as Mg1 counts that element's sites, in the structure's order.", "The formation energy is relative to hcp Mg, ferromagnetic fcc Ni and tetragonal In.", "Our list of phases has no other structure of this formula, so none was compared."], "values": {"formation_energy_eV_per_atom": -0.126, "energy_above_hull_meV_per_atom": 6, "cohesive_energy_eV_per_atom": 2.32, "band_gap_eV": 0.0, "states_at_fermi_level_per_eV_per_atom": 0.38, "unenhanced_sommerfeld_coefficient_mJ_per_K2_per_mol_of_atoms": 0.89, "density_g_per_cm3": 3.89, "volume_Å3_per_atom": 20.6, "magnetic_order": "none", "dimensions_of_bonding": 3, "is_polar": false, "nearest_neighbours_Å": {"Mg–Ni": 2.59, "Mg–In": 3.05}, "neighbours": {"Mg1": "1 Ni at 2.91 Å, 4 In at 3.05 Å and 8 Mg (4 at 3.07, 2 at 3.34 and 2 at 3.53 Å)", "Mg2": "2 Ni at 2.59 Å (80° apart), 2 In at 3.07 Å and 10 Mg at 3.07 to 3.53 Å", "Ni": "9 Mg (6 at 2.59 and 3 at 2.91 Å)", "In": "9 Mg (6 at 3.05 and 3 at 3.07 Å) and 2 In at 3.34 Å"}, "shortest_distances_of_other_pairs_Å": {"Ni–Ni": 3.34}, "lowest_mixture_of_other_formulas": [{"formula": "Mg3In", "space_group": "Pm-3m", "share_of_atoms": 0.444, "formation_energy_eV_per_atom": -0.111, "structure_is_from": "the Materials Project"}, {"formula": "Mg4NiIn", "space_group": "Immm", "share_of_atoms": 0.444, "formation_energy_eV_per_atom": -0.132, "structure_is_from": "Alexandria"}, {"formula": "MgNiIn", "space_group": "Fddd", "share_of_atoms": 0.111, "formation_energy_eV_per_atom": -0.218, "structure_is_from": "Alexandria"}], "energy_above_that_mixture_meV_per_atom": 6}, "structure": {"cell": {"a": 8.002, "c": 3.343}, "sites": [["Mg", "3f", 0.3631, 0, 0], ["Mg", "3g", 0.7521, 0, 0.5], ["Ni", "1a", 0, 0, 0], ["In", "2d", "1/3", "2/3", 0.5]], "relaxed_in": "r²SCAN", "before_relaxation": {"source": "a calculated one from the Alexandria database", "space_group": "P-62m", "cell": {"a": 8.175, "c": 3.272}, "sites": [["Mg", "3f", 0.3588, 0, 0], ["Mg", "3g", 0.7492, 0, 0.5], ["Ni", "1a", 0, 0, 0], ["In", "2d", "1/3", "2/3", 0.5]]}}, "notes_on_the_results": {"notes": ["The relaxed crystal is itself among the listed phases, one from Alexandria.", "No lower state came from starting with parallel or opposed spins."]}, "run_times": {"relaxation_and_ground_state": ["The learned potential PET-OMat, first guess at the structure, which DFT may not use (9 atoms): 10 s on 4 vCPUs (AMD EPYC).", "r²SCAN single point, 8 runs (9 atoms): from 8 s (275 k-points, light settings) to 20 s (275 k-points, spin-polarised, light settings) on 4 vCPUs (AMD EPYC), summing to 1.9 min.", "r²SCAN single point, 3 runs (18 atoms, spin-polarised, light settings): from 11 s (150 k-points) to 20 s (198 k-points) on 16 vCPUs (AMD EPYC), summing to 48 s.", "r²SCAN relaxation (9 atoms, 275 k-points, 5 steps): 19 s on 4 vCPUs (AMD EPYC).", "r²SCAN relaxation (9 atoms, 540 k-points, 4 steps): 12 s on 16 vCPUs (AMD EPYC).", "r²SCAN single point with band energies (9 atoms, 300 k-points, bands at 118 k-points): 11 s on 16 vCPUs (AMD EPYC).", "Together these used 28 vCPU-minutes."]}}